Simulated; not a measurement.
{"formula": "CaYAgS3", "space_group": "C2/m", "property": "relaxed structure and formation energy", "method": {"name": "r²SCAN", "program": "dft", "known_error": "On compounds other than oxides and halides in our tests, it missed measured formation enthalpies by 0.06 eV per atom and volumes by 1.6% on average. Its competing phases and elements may have used any of our builds. Put on one zero, their energies agreed within 0.13 meV per atom in nine of ten, but about one magnetic run in fifty ended in another state."}, "notes": ["A learned potential took the relaxation's first steps, and DFT finished it. No distortion of lower symmetry was looked for, except any that an order of spins or orbitals brings, so the crystal may be unstable against one.", "The hull is built from a list of measured and predicted phases of these elements, in the same method. Most of those were relaxed by a learned potential and then loosely by DFT, which in a few left the potential's cell as it was.", "In our tests the cohesive energies of 22 transition metals missed by 0.4 eV per atom on average, and a compound carries its elements' errors in proportion.", "A label such as S1 counts that element's sites, in the structure's order.", "Our list of phases has no other structure of this formula, so none was compared.", "r²SCAN puts Cu's and Ag's filled d levels too high, so such a compound's gap is typically 0.6 to 1.1 eV too narrow, and can close."], "structure": {"cell": {"a": 17.176, "b": 3.88, "c": 8.197, "beta": 103.94}, "sites": [["Ag", "4i", 0.0249, 0, 0.7146], ["Ca", "4i", 0.369, 0, 0.9288], ["Y", "4i", 0.3348, 0, 0.4094], ["S", "2a", 0, 0, 0], ["S", "2d", 0, 0.5, 0.5], ["S", "4i", 0.1711, 0, 0.3538], ["S", "4i", 0.1826, 0, 0.8327]], "relaxed_in": "r²SCAN", "before_relaxation": {"source": "a calculated one from the Open Quantum Materials Database", "space_group": "C2/m", "cell": {"a": 17.275, "b": 3.885, "c": 8.19, "beta": 103.79}, "sites": [["Ag", "4i", 0.0278, 0, 0.7155], ["Ca", "4i", 0.3699, 0, 0.929], ["Y", "4i", 0.3347, 0, 0.4092], ["S", "2a", 0, 0, 0], ["S", "2d", 0, 0.5, 0.5], ["S", "4i", 0.1714, 0, 0.3534], ["S", "4i", 0.1833, 0, 0.8352]]}}, "values": {"formation_energy_eV_per_atom": -1.82, "energy_above_hull_meV_per_atom": 45, "cohesive_energy_eV_per_atom": 4.81, "band_gap_eV": 0.99, "gap_is_direct": false, "least_direct_gap_eV": 1.02, "density_g_per_cm3": 4.17, "volume_Å3_per_atom": 22.09, "magnetic_order": "none", "dimensions_of_bonding": 3, "is_polar": false, "nearest_neighbours_Å": {"Ag–S": 2.48, "Y–S": 2.74, "Ca–S": 2.92}, "neighbours": {"Ag": "5 S (4 at 2.48 to 2.65 and 1 at 3.28 Å), 1 Ag at 3.41 Å and 2 Y at 3.43 Å", "Ca": "7 S at 2.92 to 3.11 Å", "Y": "6 S (3 at 2.74, 1 at 2.75 and 2 at 2.76 Å) and 2 Ag at 3.43 Å [YS₆ octahedron, angles 85 to 97°]", "S1": "2 Ag at 2.48 Å (180° apart) and 4 Ca at 2.92 Å", "S2": "4 Ag at 2.58 Å and 2 Y at 2.75 Å", "S3": "3 Y (1 at 2.74 and 2 at 2.76 Å), 2 Ca at 2.97 Å and 1 Ag at 3.28 Å", "S4": "1 Ag at 2.65 Å, 2 Y at 2.74 Å and 3 Ca (2 at 3.03 and 1 at 3.11 Å)"}, "shortest_distances_of_other_pairs_Å": {"Ag–Ca": 3.61, "Ca–Ca": 3.88, "Y–Y": 3.88}, "lowest_mixture_of_other_formulas": [{"formula": "YAgS2", "space_group": "Pnma", "share_of_atoms": 0.667, "formation_energy_eV_per_atom": -1.566, "structure_is_by_analogy": true}, {"formula": "CaS", "space_group": "Fm-3m", "share_of_atoms": 0.333, "formation_energy_eV_per_atom": -2.461, "structure_is_from": "the Materials Project"}], "energy_above_that_mixture_meV_per_atom": 45}, "notes_on_the_results": {"notes": ["Through its 5 S, Ag shares edges with 1 Ag, 4 Ca and 4 Y, and corners with 5 Ag (Ag–S–Ag 97 to 180°), 1 Ca and 1 Y. Through its 7 S, Ca shares faces with 2 Ca, edges with 4 Ag, 3 Ca and 4 Y, and corners with 1 Ag, 2 Ca and 4 Y. Through its 6 S, Y shares edges with 4 Ag, 4 Ca and 4 Y, and corners with 1 Ag, 4 Ca and 1 Y (Y–S–Y 180°).", "The formation energy is relative to fcc Ag, fcc Ca, hcp Y (ferromagnetic in r²SCAN, unlike the real metal; the moments lower that metal by about 40 meV per Y atom) and orthorhombic S₈.", "No moments survive from a start with parallel spins.", "The band gap is indirect, from Γ to the zone-boundary point k = (1, 0, 0). The least direct gap lies at the zone-boundary point k = (1, 0, 0). Here k is in the reciprocal axes of the conventional cell."]}, "run_times": {"relaxation_and_ground_state": ["The learned potential PET-MAD, first guess at the structure, which DFT may not use (12 atoms): 14 s on 4 vCPUs (AMD EPYC).", "r²SCAN single point, 2 runs (12 atoms): 11 s (36 k-points, spin-polarised) and 19 s (160 k-points) on 4 vCPUs (AMD EPYC).", "r²SCAN single point (12 atoms, 192 k-points): 11 s on 16 vCPUs (AMD EPYC).", "r²SCAN relaxation (12 atoms, 36 k-points, 6 steps): 20 s on 4 vCPUs (AMD EPYC).", "r²SCAN relaxation (12 atoms, 80 k-points, 2 steps): 10 s on 16 vCPUs (AMD EPYC).", "r²SCAN single point with band energies (12 atoms, 96 k-points, bands at 178 k-points): 20 s on 16 vCPUs (AMD EPYC).", "r²SCAN single point with band energies, 2 runs (12 atoms, 96 k-points): 14 s (bands at 22 k-points) and 20 s (bands at 11 k-points) on 4 vCPUs (AMD EPYC).", "Together these used 17 vCPU-minutes."]}}